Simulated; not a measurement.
{"material": "amorphous SiO₂/largely crystalline HfO₂ with an oxide layer of 75% C and 25% La", "family": "dipole layers between amorphous silica and largely crystalline hafnia", "design": {"dopant": "La", "codopant": "C", "share": 75}, "added_cations_1e14_per_cm2": {"C": 5.44, "La": 1.81}, "method": "Learned potentials made this structure. NEP89 quenched the two films, and PET-MAD relaxed them, and then, with every mass set to 25 u, melted the middle of the stack at 5000 K, held it at 3200 K for 4.5 ps, cooled it to 1400 K in 9 ps and then to 100 K, and relaxed it. r²SCAN at 500 eV (PAW, Γ point, dipole correction) then relaxed it for up to 12 steps, towards 0.12 eV/Å. Atoms tagged 0 stayed where the potentials put them, and those tagged 2 moved as one body. The undoped stacks' and crystalline oxides' values were calculated beforehand in the DFT code, with the same PAW files. A threshold shift is the vacuum step of a blank, which is the same stack with a layer of HfO₂, less this stack's. In trials with C alone, no chain of bonds joined the silica to the hafnia in 12 of 16 cells. The shift of such a cell is that of two separate faces with the oxide between them, and not of a bonded gate stack. About half of the carbon was free CO₂.", "check_against_measurements": "This method missed its check: for six elements, differences between mean shifts were 0.32 V off, where 0.25 was allowed and predicting no change gives 0.44. That supports a large change's direction, and not its size. The other quantities are unchecked.", "limits": "There is no silicon channel, gate metal or fixed charge, and the layer was put at the interface by hand. The potentials have no explicit long-range electrostatics. PET-MAD's energies favour large dipoles more than r²SCAN's do, so it probably exaggerates differences between layers. The slab's free faces can set its gap. The melt's height is fixed by an assumed volume for each oxide, which the added thickness mostly repeats.", "note": "This is one small glass. Its step scatters from glass to glass by 0.6 to 1.2 V, depending on the layer, so only the mean of many is a prediction. A state's shares are as the DFT code divides it among the atoms, and another division would give other shares.", "zero_of_the_shifts": "The blank only adds HfO₂ to HfO₂, which should shift nothing, yet its vacuum step lies 0.26 ± 0.05 V from that of the stack with no layer, for an unknown cause. So the zero of these shifts is unsure by about that much, and those from the blank were mostly more negative than the measured ones.", "r2SCAN": {"vacuum_step_hafnia_less_silica_eV": -0.09, "slab_gap_eV": 4.319, "highest_filled_state_shares": {"Si": 0.0, "O": 0.96, "Hf": 0.04, "C": 0.0, "La": 0.0}, "lowest_empty_state_shares": {"Si": 0.14, "O": 0.55, "Hf": 0.17, "C": 0.05, "La": 0.09}, "threshold_shift_V": -1.438, "largest_force_left_eV_per_angstrom": 0.605, "dopants": {"C": {"effective_coordination_number": 2.42, "oxygen_bond_angstrom": 1.219, "share_of_its_oxygens_on_Si": 0.07, "share_of_its_oxygens_on_Hf": 0.4}, "La": {"effective_coordination_number": 4.14, "oxygen_bond_angstrom": 2.351, "share_of_its_oxygens_on_Si": 0.1, "share_of_its_oxygens_on_Hf": 0.7}}, "Si_O_Si_bridges": 46, "oxygens_on_one_Si": 4, "O_O_bonds": 0}, "structure_from_the_learned_potentials": {"cell_angstrom": [10.5, 10.5, 30.0], "elements": "Si O O O O O O O O O Si O Si O O Si Si Si O O O O Si O O O O O Si O O Si O O O Si Si O O O O O O O O Si O Si O O Si Si Si O Si Si Si Si O O Si O O Si O O O Si O O Si O O O Hf Hf Hf O O Hf Hf O O O O Hf O O O Hf O O Hf O O O Hf O O Hf Hf Hf O Hf O O O O Hf O Hf O O O Hf Hf O O O O Hf O Hf O Hf O O O O Hf O O O O O O O Hf O O O O Hf Hf O C C C O O La O O O O O O O La O O C C O O C O", "tags": "10111111100010110000100100100100111111000100100010111111100011001100011121121111111122221112121212122121122122222111212221212212122211211121122211111111111111111111111", "positions_angstrom": [[6.836, 4.244, 11.421], [1.604, 3.578, 8.568], [9.047, 1.464, 9.743], [0.6, 2.519, 10.803], [8.089, 5.26, 11.596], [8.021, 9.647, 9.758], [6.637, 0.127, 11.899], [6.042, 4.658, 10.071], [5.461, 9.062, 10.346], [5.848, 6.997, 8.931], [1.526, 3.075, 7.035], [8.261, 9.441, 5.304], [9.447, 0.875, 13.786], [1.726, 1.472, 6.969], [9.923, 7.119, 11.769], [0.745, 6.635, 10.956], [8.939, 3.014, 5.95], [4.393, 4.19, 6.977], [9.164, 0.213, 7.427], [5.529, 4.785, 5.918], [4.732, 1.073, 10.423], [5.599, 0.946, 6.132], [9.341, 0.075, 5.809], [5.312, 4.1, 18.467], [7.541, 5.536, 7.488], [2.897, 3.779, 6.371], [4.923, 2.142, 12.818], [0.413, 10.182, 5.547], [8.28, 0.438, 8.747], [1.917, 6.342, 12.041], [4.138, 5.215, 8.21], [7.196, 8.347, 5.936], [0.424, 5.2, 10.242], [7.449, 8.023, 11.787], [0.523, 10.388, 10.043], [10.284, 1.128, 10.756], [1.498, 9.283, 9.415], [6.144, 4.46, 12.863], [1.435, 9.415, 7.787], [3.192, 10.084, 5.899], [8.231, 4.339, 5.246], [9.977, 0.619, 12.264], [5.116, 2.912, 7.673], [6.744, 0.899, 8.462], [8.44, 6.861, 9.624], [7.1, 5.345, 5.928], [7.702, 2.66, 6.973], [7.386, 6.855, 8.432], [2.94, 9.602, 10.078], [7.171, 6.848, 5.248], [1.269, 3.809, 10.112], [4.983, 5.745, 9.494], [5.8, 1.508, 11.586], [6.942, 2.626, 11.235], [4.414, 10.122, 9.725], [8.447, 6.795, 11.231], [6.935, 9.35, 10.918], [1.708, 10.411, 6.531], [7.702, 8.119, 7.465], [9.097, 1.572, 5.158], [4.919, 3.636, 13.534], [3.667, 4.625, 13.148], [4.488, 10.1, 8.128], [6.295, 1.896, 7.27], [1.112, 7.768, 9.858], [10.297, 3.961, 15.232], [5.653, 8.899, 5.954], [4.717, 10.113, 6.519], [10.487, 3.394, 6.461], [2.671, 4.034, 10.879], [3.129, 5.299, 11.777], [4.135, 6.157, 10.81], [4.723, 6.03, 24.842], [0.926, 6.026, 21.215], [4.709, 4.631, 16.684], [6.161, 9.533, 23.315], [8.979, 0.253, 16.827], [1.876, 7.669, 14.824], [7.742, 1.554, 17.887], [7.204, 1.337, 19.949], [0.916, 4.356, 17.004], [1.438, 7.583, 18.872], [0.716, 9.208, 21.149], [9.658, 5.291, 17.903], [2.281, 6.032, 24.791], [0.911, 2.532, 23.31], [9.973, 9.531, 24.842], [5.047, 0.782, 23.024], [6.423, 5.749, 21.125], [8.4, 3.588, 17.672], [5.079, 3.474, 15.113], [10.296, 7.782, 23.027], [2.237, 7.834, 20.684], [5.048, 7.781, 23.028], [2.286, 10.244, 13.013], [10.297, 4.282, 23.026], [9.385, 9.438, 20.204], [2.281, 2.532, 24.783], [2.156, 0.91, 19.32], [8.827, 4.28, 24.419], [6.164, 2.531, 23.32], [5.206, 4.306, 20.443], [9.973, 6.031, 24.841], [10.266, 7.374, 17.947], [9.448, 1.004, 19.968], [5.047, 4.28, 23.027], [2.322, 0.779, 22.828], [5.535, 0.557, 15.474], [0.912, 6.032, 23.316], [2.281, 9.535, 24.788], [3.575, 4.279, 24.416], [7.532, 2.534, 24.798], [7.575, 4.277, 22.835], [9.852, 9.538, 18.201], [2.14, 4.415, 20.739], [0.572, 2.002, 19.425], [7.574, 0.787, 22.835], [6.256, 2.666, 21.208], [7.574, 7.781, 22.834], [4.722, 9.531, 24.839], [3.575, 0.78, 24.413], [1.05, 6.336, 16.457], [6.161, 6.03, 23.317], [8.118, 3.56, 19.599], [3.576, 7.78, 24.417], [7.532, 9.535, 24.788], [9.137, 7.464, 19.655], [2.325, 4.283, 22.829], [3.628, 2.982, 20.762], [8.826, 7.781, 24.418], [9.975, 2.53, 24.839], [10.296, 0.781, 23.024], [5.297, 0.846, 19.548], [2.827, 4.256, 16.579], [4.722, 2.529, 24.842], [3.606, 5.757, 20.509], [0.849, 2.788, 21.212], [3.662, 0.796, 20.573], [7.532, 6.032, 24.79], [7.506, 9.935, 20.52], [7.719, 9.38, 16.468], [2.324, 7.781, 22.833], [0.912, 9.532, 23.314], [8.827, 0.781, 24.418], [8.423, 2.804, 15.627], [1.018, 7.448, 15.64], [4.494, 0.893, 15.871], [6.931, 5.97, 15.819], [1.401, 3.942, 18.929], [0.001, 8.184, 15.996], [6.88, 8.875, 14.556], [10.192, 0.597, 15.203], [4.019, 6.756, 17.741], [8.062, 0.116, 13.991], [7.846, 6.599, 15.271], [4.239, 9.146, 13.604], [9.465, 2.584, 13.702], [10.234, 2.606, 17.58], [8.693, 5.435, 20.863], [7.094, 4.939, 16.613], [3.538, 9.288, 20.696], [9.392, 3.141, 14.884], [4.246, 7.806, 17.291], [3.451, 1.203, 16.246], [4.472, 8.84, 16.848], [3.238, 9.676, 13.316], [5.666, 6.304, 15.675]]}, "structure_after_r2SCAN": {"cell_angstrom": [10.5, 10.5, 30.0], "elements": "Si O O O O O O O O O Si O Si O O Si Si Si O O O O Si O O O O O Si O O Si O O O Si Si O O O O O O O O Si O Si O O Si Si Si O Si Si Si Si O O Si O O Si O O O Si O O Si O O O Hf Hf Hf O O Hf Hf O O O O Hf O O O Hf O O Hf O O O Hf O O Hf Hf Hf O Hf O O O O Hf O Hf O O O Hf Hf O O O O Hf O Hf O Hf O O O O Hf O O O O O O O Hf O O O O Hf Hf O C C C O O La O O O O O O O La O O C C O O C O", "tags": "10111111100010110000100100100100111111000100100010111111100011001100011121121111111122221112121212122121122122222111212221212212122211211121122211111111111111111111111", "positions_angstrom": [[6.884, 4.254, 11.351], [1.604, 3.578, 8.568], [9.048, 1.523, 9.658], [0.594, 2.561, 10.78], [8.139, 5.258, 11.52], [8.023, 9.67, 9.769], [6.695, 0.092, 11.94], [6.077, 4.643, 10.0], [5.448, 9.085, 10.344], [5.848, 6.997, 8.931], [1.526, 3.075, 7.035], [8.261, 9.441, 5.304], [9.19, 1.644, 13.631], [1.726, 1.472, 6.969], [9.944, 7.135, 11.747], [0.782, 6.67, 10.958], [8.939, 3.014, 5.95], [4.393, 4.19, 6.977], [9.164, 0.213, 7.427], [5.529, 4.785, 5.918], [4.818, 1.083, 10.467], [5.599, 0.946, 6.132], [9.341, 0.075, 5.809], [5.309, 4.898, 18.231], [7.541, 5.536, 7.488], [2.897, 3.779, 6.371], [5.0, 2.16, 12.854], [0.413, 10.182, 5.547], [8.28, 0.438, 8.747], [1.944, 6.344, 12.037], [4.138, 5.215, 8.21], [7.196, 8.347, 5.936], [0.464, 5.25, 10.21], [7.44, 7.983, 11.71], [0.465, 10.418, 10.132], [10.212, 1.219, 10.754], [1.472, 9.358, 9.441], [6.163, 4.504, 12.758], [1.435, 9.415, 7.787], [3.192, 10.084, 5.899], [8.231, 4.339, 5.246], [9.69, 0.924, 12.249], [5.116, 2.912, 7.673], [6.744, 0.899, 8.462], [8.481, 6.868, 9.581], [7.1, 5.345, 5.928], [7.702, 2.66, 6.973], [7.386, 6.855, 8.432], [2.913, 9.756, 10.073], [7.171, 6.848, 5.248], [1.278, 3.842, 10.105], [4.994, 5.736, 9.488], [5.893, 1.525, 11.626], [7.002, 2.633, 11.186], [4.424, 10.169, 9.731], [8.475, 6.805, 11.194], [6.932, 9.315, 10.912], [1.708, 10.411, 6.531], [7.702, 8.119, 7.465], [9.097, 1.572, 5.158], [4.994, 3.693, 13.514], [3.693, 4.613, 13.128], [4.488, 10.1, 8.128], [6.295, 1.896, 7.27], [1.158, 7.834, 9.892], [10.636, 4.775, 14.617], [5.653, 8.899, 5.954], [4.717, 10.113, 6.519], [10.487, 3.394, 6.461], [2.682, 4.045, 10.866], [3.149, 5.299, 11.774], [4.171, 6.14, 10.813], [4.637, 7.026, 24.475], [0.831, 6.995, 20.858], [4.696, 5.131, 16.382], [6.076, 10.529, 22.948], [8.974, 1.236, 16.819], [1.687, 8.318, 14.187], [7.536, 2.644, 17.451], [7.082, 2.312, 19.52], [0.945, 5.172, 16.527], [1.469, 8.433, 18.509], [0.609, 10.16, 20.746], [9.651, 6.172, 17.336], [2.196, 7.028, 24.424], [0.826, 3.528, 22.943], [9.888, 10.528, 24.475], [4.961, 1.779, 22.657], [6.349, 6.718, 20.76], [8.351, 4.537, 17.23], [5.186, 3.695, 15.095], [10.21, 8.778, 22.66], [2.182, 8.79, 20.327], [4.962, 8.777, 22.662], [2.105, 10.937, 12.896], [10.212, 5.279, 22.659], [9.316, 10.222, 19.762], [2.196, 3.528, 24.416], [2.043, 1.954, 19.006], [8.742, 5.277, 24.052], [6.079, 3.528, 22.953], [5.1, 5.286, 20.16], [9.888, 7.028, 24.475], [10.302, 8.168, 17.545], [9.388, 1.739, 19.051], [4.962, 5.277, 22.661], [2.237, 1.776, 22.461], [4.702, 0.998, 15.694], [0.827, 7.029, 22.949], [2.196, 10.532, 24.422], [3.489, 5.276, 24.049], [7.447, 3.531, 24.431], [7.49, 5.274, 22.468], [9.852, 10.179, 17.777], [2.025, 5.388, 20.366], [0.449, 3.017, 19.031], [7.489, 1.783, 22.468], [6.239, 3.676, 20.824], [7.488, 8.778, 22.467], [4.637, 10.527, 24.472], [3.49, 1.776, 24.047], [1.277, 7.163, 16.106], [6.076, 7.027, 22.951], [8.349, 4.414, 19.213], [3.491, 8.776, 24.05], [7.446, 10.531, 24.422], [9.11, 8.261, 19.267], [2.239, 5.28, 22.463], [3.516, 3.956, 20.48], [8.741, 8.777, 24.051], [9.89, 3.526, 24.472], [10.21, 1.777, 22.657], [5.186, 1.824, 19.257], [2.821, 4.76, 16.215], [4.637, 3.525, 24.475], [3.491, 6.733, 20.181], [0.664, 3.778, 20.831], [3.531, 1.786, 20.277], [7.447, 7.029, 24.424], [7.504, 10.943, 20.128], [7.526, 10.529, 16.425], [2.239, 8.778, 22.466], [0.826, 10.528, 22.947], [8.742, 1.777, 24.052], [8.579, 4.121, 15.08], [0.968, 8.136, 15.146], [3.643, 1.422, 15.952], [6.618, 6.85, 15.535], [1.318, 4.897, 18.539], [-0.096, 8.783, 15.517], [6.557, 10.054, 14.629], [9.896, 1.297, 15.042], [3.778, 7.091, 17.46], [7.628, 1.399, 13.843], [7.419, 7.716, 15.143], [4.059, 9.746, 13.283], [9.649, 3.253, 13.335], [10.182, 3.492, 17.088], [8.649, 6.284, 20.527], [6.95, 5.854, 16.338], [3.418, 10.294, 20.371], [9.615, 4.073, 14.368], [3.711, 8.188, 17.085], [2.592, 1.832, 16.188], [3.708, 9.268, 16.684], [3.054, 10.313, 13.09], [5.339, 6.847, 15.258]]}, "run_times": ["melt and quench of 2 cells with the learned potential PET-MAD, 64 runs (167 atoms): 2,798 to 6,594 s each on 4 vCPUs (AMD EPYC, Intel Xeon).", "r²SCAN relaxation, 121 runs (167 atoms): 194 to 1,022 s each on 16 vCPUs (AMD EPYC, Intel Xeon).", "HSE06 single point, 4 runs (167 atoms): 457 to 934 s each on 16 vCPUs (AMD EPYC, Intel Xeon)."]}